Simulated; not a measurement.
{"formula": "Ga2AtBr", "space_group": "C2/m", "property": "relaxed structure and formation energy", "method": {"name": "r²SCAN+rVV10", "program": "our DFT code", "known_error": "On layered crystals in our tests, it missed measured formation enthalpies by 0.08 eV per atom and volumes by 1.9% on average."}, "notes": ["A learned potential took the relaxation's first steps, and DFT finished it. No distortion of lower symmetry was looked for, except any that an order of spins or orbitals brings, so the crystal may be unstable against one.", "The values with spin–orbit coupling rest on a further run, with no atom moved. All the others leave it out. In our tests on six compounds, our DFT code and VASP differed by 0.01 eV per atom on average in the coupling's effect on the formation energy.", "The hull is built from a list of measured and predicted phases of these elements, in the same method. Most of those were relaxed by a learned potential and then loosely by DFT, which in a few left the potential's cell as it was.", "A label such as Ga1 counts that element's sites, in the structure's order.", "Nearly all the compounds of At from which the hull is built are copies of like elements' compounds, so a missing competing phase is likelier than usual.", "Spin–orbit coupling, left out unless a result names it, is strong in At. In our r²SCAN tests it raised four astatides' formation energies by 0.2 eV per At atom, lowered KAtF₄'s by as much, and narrowed the astatides' gaps by up to 0.9 eV.", "Astatine has no stable isotope, so this crystal is radioactive.", "Its two gaps alone don't show whether spin–orbit coupling has inverted the bands.", "With spin–orbit coupling a gap in r²SCAN+rVV10 is usually too narrow, unless the bands are inverted, so it needn't be nearer the real one than the gap without."], "caution": "Some of these results are doubtful; see the notes after them.", "values": {"formation_energy_eV_per_atom": -0.418, "energy_above_hull_meV_per_atom": 18, "band_gap_eV": 0.45, "gap_is_direct": false, "least_direct_gap_eV": 0.55, "density_g_per_cm3": 5.1, "volume_Å3_per_atom": 34.97, "magnetic_order": "none", "formation_energy_with_spin_orbit_eV_per_atom": -0.38, "band_gap_with_spin_orbit_eV": 0.25, "least_direct_gap_with_spin_orbit_eV": 0.34, "dimensions_of_bonding": 2, "is_polar": false, "nearest_neighbours_Å": {"Ga–Ga": 2.43, "Ga–Br": 2.56, "Ga–At": 2.85}, "neighbours": {"Ga1": "2 Ga at 2.45 Å and 2 Br at 2.56 Å", "Ga2": "2 Ga at 2.43 Å (142° apart) and 2 At at 2.85 Å [4 more At at 4.10 to 4.11 Å]", "At": "2 Ga at 2.85 Å (78° apart)", "Br": "2 Ga at 2.56 Å (87° apart)"}, "lowest_mixture_of_other_formulas": [{"formula": "GaAt", "space_group": "C2/m", "share_of_atoms": 0.5, "formation_energy_eV_per_atom": -0.243, "structure_is_by_analogy": true}, {"formula": "GaBr2", "space_group": "C2/m", "share_of_atoms": 0.375, "formation_energy_eV_per_atom": -0.838, "structure_is_from": "Alexandria"}, {"formula": "Ga", "share_of_atoms": 0.125}], "energy_above_that_mixture_meV_per_atom": 18}, "structure": {"cell": {"a": 8.748, "b": 4.594, "c": 14.344, "beta": 103.89}, "sites": [["Ga", "4i", 0.2015, 0, 0], ["Ga", "4i", 0.2949, 0, 0.4997], ["At", "4i", 0.4375, 0, 0.3407], ["Br", "4i", 0.0523, 0, 0.1329]], "relaxed_in": "r²SCAN+rVV10", "before_relaxation": {"source": "a guess, made by putting other elements into another crystal's structure, with its cell estimated from like compounds, by learned potentials and a fit to DFT's volumes", "space_group": "P-1", "cell": {"a": 4.617, "b": 5.043, "c": 14.933, "alpha": 88.98, "beta": 81.51, "gamma": 62.79}, "sites": [["Ga", "2i", 0.2024, 0.0954, 0.4999], ["Ga", "2i", 0.2076, 0.5854, 0.9997], ["At", "2i", 0.0853, 0.9724, 0.8505], ["Br", "2i", 0.0705, 0.4774, 0.3772]]}}, "notes_on_the_results": {"notes": ["With a gap as narrow as this crystal's, r²SCAN+rVV10 can put the wrong valley lowest, as it does in Ge.", "The crystal's relaxation began in space group P-1 with 8 atoms in the primitive cell, and ended within 0.03 Å of the higher symmetry of space group C2/m.", "The strongest bonds, judged by their lengths, form layers, and the shortest contact between those is At–Br at 3.93 Å.", "The formation energy is relative to α-Ga, solid At₂ (a calculated form, as the solid has never been made) and solid Br₂.", "Another structure of this formula, one built by analogy with a form of Ga₂IBr, in space group P2, lies 4 meV per atom below the crystal, which counts as a tie, and its volume is about 2% smaller.", "No moments survive from a start with parallel spins.", "The band gap is indirect, from the zone-boundary point k = (1, 0, 0) to Γ. The least direct gap lies at the zone-boundary point k = (1, 0, 0). Here k is in the reciprocal axes of the conventional cell.", "In r²SCAN+rVV10, a gap as narrow as this crystal's is often half the real one, or less."]}, "run_times": {"relaxation_and_ground_state": ["The learned potential PET-MAD, first guess at the structure, which DFT may not use (8 atoms): 13 s on 4 vCPUs (AMD EPYC).", "Our DFT code, r²SCAN+rVV10 single point, 2 runs (8 atoms): 58 s (50 k-points) and 1.7 min (40 k-points, spin-polarised) on 4 vCPUs (Intel Xeon).", "Our DFT code, r²SCAN+rVV10 relaxation, 2 runs (8 atoms): 2.6 min (160 k-points, 9 steps) and 4.5 min (70 k-points, 21 steps) on 16 vCPUs (Intel Xeon).", "Our DFT code, r²SCAN+rVV10 single point with band energies, 3 runs (8 atoms, 112 k-points): from 12 s (bands at 15 k-points) to 39 s (bands at 248 k-points) on 16 vCPUs (Intel Xeon), summing to 73 s.", "Our DFT code, r²SCAN+rVV10+SOC single point with band energies, 2 runs (8 atoms, 50 k-points): 88 s (bands at 10 k-points) and 8.1 min (with a search for the band edges over many further k-points) on 16 vCPUs (Intel Xeon).", "Together these used 5.0 vCPU-hours."]}}